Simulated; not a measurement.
{"formula": "V5Mo4Cr", "space_group": "P4/mmm", "property": "magnetic moments under pressure", "method": {"name": "r²SCAN, from cells of slightly less and more volume with the shape and atoms relaxed, at 0 K", "program": "dft", "known_error": "In our tests of r²SCAN on three strongly magnetic metals, the net moment's fall with pressure was within 12% of the measured one in two of them, but three times too small in YFe₂, and in 29 crystals whose d ln m/d ln V was 1 or more, another meta-GGA found no magnetic order in half, and typically differed by a factor of two in the rest."}, "notes": ["The remaining notes are on the crystal's structure and ground state.", "r²SCAN puts the magnetic metals Cr, Fe and Co too low in energy beside many of their compounds, so one that has been made can seem unstable, most of all where that element is among its competing phases.", "r²SCAN can give a metal moments that are too large, or that the real one lacks, and can choose the wrong order."], "caution": "The crystal's structure or ground state is in some doubt; see the notes after the results.", "values": {"log_moment_slope_with_log_volume": 7.17, "hydrostatic_bulk_modulus_GPa": 200}, "structure": {"cell": {"a": 3.038, "c": 15.187}, "sites": [["V", "1a", 0, 0, 0], ["V", "2g", 0, 0, 0.2024], ["V", "2g", 0, 0, 0.4041], ["Mo", "2h", 0.5, 0.5, 0.1011], ["Mo", "2h", 0.5, 0.5, 0.3033], ["Cr", "1d", 0.5, 0.5, 0.5]], "relaxed_in": "r²SCAN", "starting_structure": "a calculated one from the Alexandria database"}, "ground_state": {"method": "r²SCAN", "program": "dft", "energy_above_hull_meV_per_atom": 28, "magnetic_order": "ferrimagnetic", "kind_of_order_is_decided_in_this_method": false}, "notes_on_the_results": {"notes": ["With 2% less and more volume (steps of 0.02 in ln V), and the shape and atoms relaxed, in the same magnetic order, the pressure changes by +4.19 and −3.81 GPa, which is a bulk modulus of 200 GPa. Each 1% of volume changes a by 0.32% and c by 0.35%.", "The integral of the spin density's size, which is 0.44 μB per atom, changes by −14.62% when squeezed and by +14.07% when stretched, so d ln m/d ln V is 7.17. The net moment changes by −0.022 and +0.013 μB per formula unit.", "The remaining notes are on the crystal's structure and ground state.", "The magnetic order is undecided, since the lowest states are too close to rank with confidence."]}, "run_times": {"this_property": ["r²SCAN relaxation in a fixed cell, 5 runs (10 atoms, 676 k-points, spin-polarised): from 24 s (3 steps) to 38 s (4 steps) on 16 vCPUs (AMD EPYC), summing to 2.5 min."]}}